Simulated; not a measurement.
{"formula": "Sc2O3", "space_group": "Ia-3", "property": "relaxed structure and ground state", "method": {"name": "LDA", "program": "dft", "in_general": "The crystal is relaxed with density functional theory in a plane-wave PAW code, using LDA, the local density approximation, with spin. DFT starts from a learned potential's guess (PET-MAD or PET-OMat) where that lies near the starting structure, and from the starting structure too where the guess goes far. A few collinear magnetic orders are tried wherever a moment survives, and the relaxation keeps the starting symmetry unless such an order lowers it. All this is at 0 K, for perfectly ordered crystals, without zero-point energy, spin–orbit coupling, a Hubbard U or long-range dispersion forces.", "caveats": ["Its PAW files were made for PBE, and in tests two programs' LDA formation energies typically differed by 0.01 eV per atom, and by 0.02 in oxides."]}, "structure": {"cell": {"a": 9.695}, "sites": [["Sc", "8a", 0, 0, 0], ["Sc", "24d", 0.2863, 0, 0.25], ["O", "48e", 0.0956, 0.1416, 0.631]], "relaxed_in": "LDA", "starting_structure": "a measured one from the Crystallography Open Database", "before_relaxation": {"space_group": "Ia-3", "cell": {"a": 9.835}, "sites": [["Sc", "8a", 0, 0, 0], ["Sc", "24d", 0.2849, 0, 0.25], ["O", "48e", 0.0954, 0.1412, 0.6313]]}}, "values": {"volume_Å3_per_atom": 11.39, "density_g_per_cm3": 4.02, "formation_energy_eV_per_atom": -3.931, "band_gap_eV": 3.85, "least_direct_gap_eV": 3.85, "magnetic_order": "none"}, "measured": ["Measured at an unlisted temperature: a = 9.835 Å (Crystal Growth & Design, 2010; COD 4501808). The relaxed volume is 4.2% smaller. In the measured cell, the relaxed fractional coordinates put every atom within 0.02 Å of its measured place."], "notes_on_the_results": {"notes": ["Relaxed Sc₂O₃: space group Ia-3, 40 atoms in the primitive cell, 11.39 Å³ per atom, 4.02 g/cm³", "Neighbours: Sc1 has 6 O at 2.09 Å [ScO₆ octahedron, angles 81 to 99°]. Sc2 has 6 O (2 at 2.06, 2 at 2.08 and 2 at 2.13 Å). O has 4 Sc at 2.06 to 2.13 Å. The shortest Sc–Sc distance is 3.19 Å.", "Formation energy: −3.931 eV per atom, from hcp Sc (space group P6_3/mmc) and O₂ molecules.", "Magnetism: no moments survive from a start with parallel spins.", "Band gap (LDA): 3.85 eV, direct, at Γ."]}, "run_times": {"this_calculation": ["The learned potential PET-MAD, first guess at the structure, which DFT may not use (40 atoms): 12 s on 4 vCPUs (AMD EPYC).", "LDA single point, 2 runs (40 atoms): 10 s (5×5×5 k-mesh) and 14 s (3×3×3 k-mesh, spin-polarised) on 4 vCPUs (AMD EPYC).", "LDA relaxation (40 atoms, 3×3×3 k-mesh, 5 steps): 25 s on 4 vCPUs (AMD EPYC).", "LDA single point with band energies (40 atoms, 3×3×3 k-mesh, bands at 25 k-points): 20 s on 16 vCPUs (Intel Xeon).", "LDA single point with band energies (40 atoms, 3×3×3 k-mesh, bands at 2 k-points): 6 s on 4 vCPUs (AMD EPYC).", "Together these used 9.8 vCPU-minutes."]}}